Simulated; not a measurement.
{"formula": "KBa2NpS5", "space_group": "Immm", "property": "band gap", "method": {"name": "HSE06, without phonons or spin–orbit coupling", "program": "dft", "known_error": "We have no test on such magnets, and in our tests on four magnetic dioxides of actinides HSE06 missed the measured gap by 0.3 eV on average."}, "notes": ["Whether the gap is direct is judged in the zone of the magnetic cell, which is twice as large as the crystal's primitive cell and folds its bands.", "HSE06 with spin–orbit coupling isn't set up here for magnets.", "Spin–orbit coupling, which is left out, splits a partly filled f shell, and may change this gap markedly.", "The remaining notes are on the crystal's structure and ground state.", "A partly filled 5f shell has several states in r²SCAN, and a calculation can end in one that is up to 0.1 eV per atom above the lowest, with another gap and another ranking of the magnetic orders.", "The ground state's moments on neptunium are the spins alone, without the orbital moments that spin–orbit coupling brings. The real moments on neptunium, and their order, may be quite different, or they may vanish.", "r²SCAN puts the filled 5f levels of neptunium too high and the empty ones too low, so the real gap may be much wider than r²SCAN's.", "The ground state's two gaps alone don't show whether spin–orbit coupling has inverted the bands.", "r²SCAN+rVV10 can choose the wrong magnetic order, or give one to a crystal that really has none."], "structure": {"cell": {"a": 5.124, "b": 7.441, "c": 14.807}, "sites": [["K", "2a", 0, 0, 0], ["Ba", "4j", 0.5, 0, 0.29], ["Np", "2c", 0.5, 0.5, 0], ["S", "2d", 0.5, 0, 0.5], ["S", "8l", 0, 0.2358, 0.3706]], "relaxed_in": "r²SCAN+rVV10", "starting_structure": "a calculated one from the Alexandria database"}, "values": {"band_gap_eV": 1.42, "gap_type": "indirect", "least_direct_gap_eV": 1.49, "band_gap_with_spin_orbit_eV": null}, "ground_state": {"method": "r²SCAN+rVV10", "program": "dft", "energy_above_hull_meV_per_atom": 119, "band_gap_eV": 0.55, "band_gap_with_spin_orbit_eV": 0.29, "magnetic_order": "antiferromagnetic"}, "run_times": {"this_property": ["HSE06 single point with band energies, 2 runs (18 atoms, 25 k-points, bands at 6 k-points, spin-polarised): 6.3 to 29 min each on 32 vCPUs (Intel Xeon).", "PBEsol+U single point, 2 runs (18 atoms, 5 k-points, spin-polarised): 23 to 41 s each on 4 vCPUs (Intel Xeon).", "PBEsol+U search for the lowest filling of the orbitals (18 atoms, 5 k-points, spin-polarised, light settings): 4.0 min on 4 vCPUs (Intel Xeon).", "Together these used 19 vCPU-hours."]}}